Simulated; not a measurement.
{"formula": "Li4CoIrO6", "space_group": "C2", "property": "magnetic ground state among collinear orders", "method": {"name": "r²SCAN+U (U = 2.3 eV on Co)", "program": "dft", "known_error": "On oxides and halides with a U in our tests, it told rightly whether a magnet has a net moment or is an antiferromagnet in 158 of 184, missed measured ordered moments by 0.3 μB on average, and gave an order to 10 of 11 that really have none. Its competing phases and elements may have used any of our builds. Put on one zero, their energies agreed within 0.13 meV per atom in nine of ten, but about one magnetic run in fifty ended in another state."}, "notes": ["The moments are spins alone, and a site's is that within a sphere whose radius is about 0.4 of its atom's shortest bond. That holds only a third to three quarters of a 4d or 5d ion's spin.", "A label such as O1 counts that element's sites, in the structure's order.", "The values with spin–orbit coupling rest on a further run, with no atom moved and the spins started along c. All the others leave it out.", "The ground state's two gaps alone don't show whether spin–orbit coupling has inverted the bands.", "With spin–orbit coupling a gap in r²SCAN+U is usually too narrow, unless the bands are inverted, so it needn't be nearer the real one than the gap without.", "The magnetic orders were compared without spin–orbit coupling, which is strong on Ir, and can change which is lowest."], "caution": "Some of these results are doubtful; see the notes after them.", "structure": {"cell": {"a": 4.979, "b": 8.768, "c": 5.003, "beta": 108.84}, "sites": [["Li", "2a", 0, 0, 0], ["Li", "2a", 0, 0.3247, 0], ["Li", "2a", 0, 0.6852, 0], ["Li", "2b", 0, 0.1742, 0.5], ["Co", "2b", 0, 0.8344, 0.5], ["Ir", "2b", 0, 0.5041, 0.5], ["O", "4c", 0.2215, 0.6734, 0.7299], ["O", "4c", 0.2504, 0.4907, 0.2757], ["O", "4c", 0.2564, 0.3425, 0.7303]], "relaxed_in": "r²SCAN+U (U = 2.3 eV on Co)", "starting_structure": "a calculated one from the Open Quantum Materials Database"}, "values": {"magnetic_order": "antiferromagnetic", "kind_of_order_is_decided_in_this_method": true, "net_moment_μB_per_formula_unit": 0.0, "site_moments_μB": {"Ir": [0.82, -0.82], "O1": [0.1, -0.1], "O2": [0.18, -0.18], "O3": [0.03, -0.03]}, "with_spin_orbit": {"sizes_of_spin_moments_μB": {"Ir": 0.72, "O": {"from": 0.03, "to": 0.17}}}, "without_it_on_the_same_k_points": {"sizes_of_spin_moments_μB": {"Ir": 0.82, "O": {"from": 0.03, "to": 0.18}}}, "list_of_orders": [{"order": "the ground state's order (spins opposed in all of the Ir–Ir pairs at 4.97 Å, all at 5.00 Å and half at 5.04 Å)", "energy_meV_per_magnetic_atom": -8.0}, {"order": "spins opposed in all of the Ir–Ir pairs at 4.97 Å, none at 5.00 Å and half at 5.04 Å", "energy_meV_per_magnetic_atom": -5.5}, {"order": "spins opposed in none of the Ir–Ir pairs at 4.97 Å, all at 5.00 Å and none at 5.04 Å", "energy_meV_per_magnetic_atom": -1.5}, {"order": "spins opposed in none of the Ir–Ir pairs at 4.97 Å, all at 5.00 Å and all at 5.04 Å", "energy_meV_per_magnetic_atom": -0.6}, {"order": "parallel spins", "energy_meV_per_magnetic_atom": 0}]}, "ground_state": {"method": "r²SCAN+U", "program": "dft", "energy_above_hull_meV_per_atom": 24}, "notes_on_the_results": {"notes": ["By their coarse meshes of k-points, the list's energies can be several meV off.", "Spins are opposed in all of the Ir–Ir pairs at 4.98 Å and in all at 5.00 Å. The spins form alternating (1 1 −1) layers, 3.7 Å apart.", "This is the lowest state found from 12 collinear starts. The list's distances and energies, per Ir, are from rougher runs with fewer k-points, on the structure relaxed from parallel spins. With the two compared states relaxed and with the full k-points, this state lies 9.0 meV per Ir below parallel spins. The list leaves out further states, from +2.4 up.", "A run that starts from free atoms' orbitals, with high parallel spins, ends instead in a metal with moments of 3.0 μB. That lies 76 meV per atom above the lowest state that a search of the orbitals finds, with both on a starting guess that a learned potential had relaxed and DFT hadn't.", "The crystal has moments on Ir, which has no U, and in our tests on such compounds the gap in r²SCAN+U was typically a third of HSE06's."]}}